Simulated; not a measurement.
{"formula": "LaAu2Sb", "space_group": "Pmmn", "property": "plasma frequency and Fermi velocity", "method": {"name": "r²SCAN", "program": "The DFT code and BoltzTraP2 26.3.1", "known_error": "In our tests on 28 metals, its plasma frequencies missed the measured ones by 13% in the median and were mostly too high, most of all in the magnets Fe and FeSn, at 1.7 and 2.6 times the measured."}, "notes": ["BoltzTraP2 interpolated the bands from 3220 irreducible k-points. The sums over the Fermi surface are at 300 K, without spin–orbit coupling. The plasma frequency is Drude's, unscreened. All electrons are taken to have one mean free path λ, which isn't calculated. Correlations that make electrons heavier are left out."], "structure": {"origin_choice": 2, "cell": {"a": 4.79, "b": 6.862, "c": 5.885}, "sites": [["La", "2a", 0.25, 0.25, 0.1337], ["Au", "4e", 0.25, -0.0027, 0.6722], ["Sb", "2b", 0.25, 0.75, 0.2805]], "relaxed_in": "r²SCAN", "starting_structure": "a calculated one from the Alexandria database"}, "values": {"plasma_frequency_eV": 3.51, "rms_fermi_velocity_1e5_m_per_s": 5.53, "resistivity_times_mean_free_path_1e-16_ohm_m2": 24.0, "lowest_plasma_frequency_eV": 2.82, "highest_plasma_frequency_eV": 3.99, "resistivity_times_mean_free_path_along_best_axis_1e-16_ohm_m2": 20.5, "resistivity_times_mean_free_path_along_worst_axis_1e-16_ohm_m2": 34.0}, "ground_state": {"method": "r²SCAN", "program": "dft", "energy_above_hull_meV_per_atom": 128, "magnetic_order": "none"}, "notes_on_the_results": {"notes": ["The plasma frequency is 3.99 eV along a, 3.62 along b and 2.82 along c, with a root mean square of 3.51. On their own k-mesh, these sums have 0.37 states per eV and atom at the Fermi level.", "The resistivity times λ is 20.5 × 10⁻¹⁶ Ω m² along a, 21.3 along b and 34.0 along c, with a harmonic mean of 24.0."]}, "run_times": {"this_property": ["r²SCAN single point with band energies (8 atoms, 240 k-points, bands at 81 k-points): 22 s on 4 vCPUs (Intel Xeon).", "r²SCAN single point with band energies, 10 runs (8 atoms, 240 k-points): from 8 s (bands at 200 k-points) to 31 s (bands at 320 k-points) on 16 vCPUs, summing to 3.2 min.", "BoltzTraP2, band interpolation and Boltzmann transport, 4 runs (8 atoms, 5 bands): from 6 s (200 irreducible k-points) to 14 s (1,253 irreducible k-points) on 4 vCPUs (Intel Xeon), summing to 36 s.", "BoltzTraP2, band interpolation and Boltzmann transport (8 atoms, 5 bands, 3,220 irreducible k-points): 40 s on 32 vCPUs (AMD EPYC).", "Together these used 77 vCPU-minutes."]}}